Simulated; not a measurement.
{"formula": "Gd3Ga5O12", "space_group": "Ia-3d", "property": "sound speeds, the Debye temperature, and rough estimates of the thermal conductivity", "method": {"name": "Christoffel's equation for sound, starting from the crystal as relaxed in optB88-vdW", "program": "VASP 6.6.1", "run_in": "optB88-vdW", "by_quantity": ["Debye temperature, longitudinal speed of sound, transverse speed of sound: optB88-vdW, from the elastic constants"], "in_general": "The elastic constants, from strained cells in the ground state's own method, give the speeds and the Debye temperature. Cahill's model gives the conductivity of a glass, and Slack's formula a rough one for the crystal, with no scattering calculated and the anharmonicity guessed from Poisson's ratio. In our test on 51 measured crystals, with r²SCAN's elastic constants, Slack's was typically off by a factor of 2.6, either way. The ground state's own program gives the stresses. Our own scripts fit the elastic constants to them, and apply the published formulas."}, "structure": {"cell": {"a": 12.471}, "sites": [["Gd", "24c", 0.125, 0, 0.25], ["Ga", "16a", 0, 0, 0], ["Ga", "24d", 0.375, 0, 0.25], ["O", "96h", 0.0281, 0.055, 0.6496]], "relaxed_in": "optB88-vdW", "starting_structure": "a measured one from the Crystallography Open Database"}, "values": {"longitudinal_sound_speed_of_a_polycrystal_in_km/s": 6.17, "shear_sound_speed_of_a_polycrystal_in_km/s": 3.37, "Debye_mean_of_the_sound_speeds_in_km/s": 3.76, "highest_sound_speed_in_any_direction_in_km/s": 6.22, "lowest_sound_speed_in_any_direction_in_km/s": 3.29, "acoustic_impedance_of_a_polycrystal_in_MRayl": 42.8, "Debye_temperature_from_the_elastic_constants_in_K": 487, "least_lattice_thermal_conductivity_at_300_K_by_Cahill's_model_in_W/(m_K)": 1.15, "lattice_thermal_conductivity_at_300_K_by_Slack's_formula_in_W/(m_K)": 2.6}, "notes_on_the_results": {"notes": ["Sound, from the elastic constants by VASP's optB88-vdW: in a polycrystal 6.17 km/s lengthwise and 3.37 in shear, from a bulk modulus of 159 GPa, a shear modulus of 78.9 GPa and a density of 6.93 g/cm³. Its acoustic impedance is 42.8 MRayl.", "The three waves' speeds in km/s are 6.11, 3.43 and 3.43 along a. Over all directions they range from 3.29 to 6.22.", "Debye temperature: 487 K, from a mean speed of 3.76 km/s, which is over the single crystal's directions and weights the slowest waves most.", "Cahill's model gives 1.15 W/(m K) at 300 K for the conductivity that its lattice would have as a glass, which is roughly the least that it could have.", "Slack's formula gives 2.6 W/(m K) at 300 K, for 80 atoms in the primitive cell and a Grüneisen parameter of 1.70, which is only guessed from Poisson's ratio, 0.29. No scattering of phonons was calculated."]}, "run_times": {"this_calculation": ["The learned potential PET-OMat, finite-difference Hessian to precondition DFT's relaxation, 5 runs (80 atoms): 22 to 37 s each on 4 vCPUs (Intel Xeon), summing to 2.8 min.", "VASP, optB88-vdW relaxation in a fixed cell for the elastic constants, 5 runs (80 atoms, 3×3×3 k-mesh, spin-polarised): from 67 min (2 steps) to 2.9 h (3 steps) on 32 vCPUs, summing to 10 h.", "Together these used 335 vCPU-hours."]}}